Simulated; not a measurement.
{"fragment": "OH", "formula": "HO", "covered_by": "acac*, 3 in the cell, or 1.6 a nm²", "abbreviations": {"acac": "acetylacetonate, C5H7O2"}, "face": "Ir(211)", "about": "Part of a network of reactions for the thermal atomic layer deposition of Ir on itself. The slab was cut from the crystal at rev-vdW-DF2's lattice (a = 3.859 Å), and is 8.5 Å thick, with its lowest 50% of atoms held. It has (111) terraces three atoms wide, between (100) steps. In rev-vdW-DF2's tests of this slab with Cl, CO and an adatom, a finer k-mesh than the energies' moved an energy of adsorption by up to 0.008 eV (0.4%), a wider cell (where the site was the same) by 0.009 eV (0.5%), and more held layers by 0.02 eV (1.2%), where the percentages are of those energies' mean size.", "method": "Plane-wave PAW DFT in our DFT code. rev-vdW-DF2 made the structures and vibrations, from starts that learned potentials proposed, and r²SCAN+rVV10, optB88-vdW and RPBE are single points on those structures. optB88-vdW is close kin to rev-vdW-DF2, so their agreement shows little. RPBE has no dispersion, so it binds large fragments too weakly, to the slab and to each other. A star marks what is adsorbed. Energies are electronic, with no zero-point energy unless they say so. PET-MAD ran with D3 dispersion. The slab is Ir120, with its lowest 60 atoms held, in a cell of 1.82 nm² by 27.5 Å, with a dipole correction. Its k-mesh is 2×2 shifted for structures and 2×2 shifted for energies, which are extrapolated from a Gaussian smearing of 0.2 eV. Each energy had a search for lower electronic states. rev-vdW-DF2's also tested for a magnet, and the other methods have spin only where it found one. In a bond or a structure the slab's atoms are marked (s) and the layer's (l), and z is from the slab's highest atom under the layer alone. Atoms count as bonded within 1.22 times the sum of their covalent radii plus 0.1 Å, and hollows of different stacking aren't told apart. Wavenumbers are with the slab held still, so by the reduced mass the stretch of a bond to one of its atoms is too low, by up to about half where that atom is much the lighter. The layer is held still too, so the stretch of a heavy atom's bond to one of its light atoms can be several times too low. The layer's copies are spectators, and whatever the equation names is added to them. Every structure has that same count, which stay whole on the slab but are arranged anew, and its energy is taken against the layer alone, as its own search arranged it, which needn't be the lowest way. What is added can squeeze the spectators into the rest of a small cell, which can cost more than on a wide face at this coverage. Only a metal atom that is added, bare or in a complex, may bond to spectators, and not if one of its ligands is their like. Any other bond to one counts as another species, and so as another step. Whether such a layer would form, or last at a process's temperature, isn't tested here.", "the_layer_alone_in_rev-vdW-DF2": {"copies_by_their_bonds": {"C to 1 Ir (×2); O to 1 Ir (×2)": 2, "C to 1 Ir (×3); O to 1 Ir (×2)": 1}}, "known_errors": ["Against 9 binding energies of H, O and small molecules on Ru, Rh and Ir, derived from measurements, the mean absolute error was 0.33 eV (29% of the mean size) in rev-vdW-DF2, 0.49 (43%) in r²SCAN+rVV10, 0.33 (29%) in optB88-vdW and 0.29 (25%) in RPBE. In rev-vdW-DF2, all of them were too strong. RPBE's error is mostly that of NH₃ and two alkanes, which it binds too weakly or not at all. In rev-vdW-DF2, 7 differences between them of over 0.2 eV (0.61 on average) were 25% off, and 100% had the right sign. So rev-vdW-DF2 missed our pass mark (0.2 eV and 25%, with differences under 50% off and 85% right in sign). Trends between faces are barely tested. No measured case had a halogen, a precursor or a large ligand, or was on Mo or a compound.", "That check is of clean faces. Among spectators only two values were checked, water's binding among O on Ru and CO's barrier to burning among O on Rh (with 0.44 of a layer, against the measured 0.5), and the mean absolute error was 0.18 eV (20% of the mean size) in rev-vdW-DF2, 0.33 (37%) in r²SCAN+rVV10, 0.18 (21%) in optB88-vdW and 0.27 (30%) in RPBE. These are too few for a pass.", "A lower arrangement may exist. A fragment that is no step's reactant has seldom had such a start.", "Of 161 random states and tops on covered faces, a search twice as long from another seed found one lower by over 0.1 eV for 29 (18%), by 1.12 eV at most, and only a higher one for 25. It found one for 1 of the 2 that had none.", "In 14 random cases with no spin in the narrower cells, VASP's r²SCAN+rVV10 gave the saddles' heights over their two ends within 0.008 eV of this program's on average (1.0% of their mean size), and 0.04 eV at worst."], "search": "The learned potential PET-MAD relaxed 66 starts, and then 32 changes to the lowest. Some were set aside, as a spectator broke up (11 starts); it bonded to a spectator (7 starts). Another learned potential relaxed the lowest again. DFT relaxed 4 of the proposed structures.", "reaction": "H2O(g) → OH* + 0.5 H2(g)", "its_energy_eV": {"covered": {"rev-vdW-DF2": -0.6, "r²SCAN+rVV10": -0.73, "optB88-vdW": -0.63, "RPBE": -0.2, "range": "0.53 eV, 98% of their mean size (0.13 eV without RPBE)", "signs": "agree"}, "clean": {"rev-vdW-DF2": -0.68, "r²SCAN+rVV10": -0.83, "optB88-vdW": -0.71, "RPBE": -0.3}}, "rise_from_the_clean_face_eV": {"rev-vdW-DF2": 0.09, "r²SCAN+rVV10": 0.1, "optB88-vdW": 0.08, "RPBE": 0.09, "range": "0.02 eV, of values near zero (0.02 eV without RPBE)", "signs": "agree"}, "in_rev-vdW-DF2": {"bonded": "O to 2 Ir", "bonded_on_the_clean_face": "O to 2 Ir", "bonds_to_the_slab_Å": {"O1–Ir(s)": [2.11, 2.12]}, "own_bonds_Å": {"O1–H2": 0.98}, "bader_charge_e": -0.42, "bader_charges_e": {"O1": -0.98, "H2": 0.56}, "work_function_eV": {"the_layer_alone": 4.23, "with_it": 4.21}, "wavenumbers_cm-1": "89 265 426 719 768 3581", "to_the_nearest_spectators_Å": ["H2–O(l) 3.81", "H2–H(l) 4.31", "O1–O(l) 4.48"], "structure_Å": "O1 0.00 0.00 1.51; H2 0.95 0.20 1.66; Ir(s) -0.15 -1.43 -0.05; Ir(s) -0.70 1.25 -0.05; O(l) 2.91 3.45 1.32; H(l) 4.33 -2.43 2.17; O(l) 0.31 -4.44 2.04"}, "notes": ["Some of the clean face's values are from a cell of another width."], "run_times": ["a search for a fragment's layers with the learned potential PET-MAD (260 atoms): 10,130 s on 16 vCPUs (AMD EPYC).", "anneals by molecular dynamics, and relaxations with a learned potential, and not DFT (162 atoms): 131 s on one shared H100.", "relaxations with a learned potential, and not DFT, 2 runs (162 to 164 atoms): 1 to 2 s each on one shared H100.", "rev-vdW-DF2 relaxation of a slab in our DFT code, 9 runs (162 to 164 atoms): 400 to 1,694 s each on 16 vCPUs (AMD EPYC, Intel Xeon).", "rev-vdW-DF2 single point on a slab in our DFT code, with a search for lower electronic states, 4 runs (162 to 164 atoms): 196 to 1,807 s each on 16 vCPUs (AMD EPYC, Intel Xeon).", "a search for a fragment's poses with the learned potential PET-MAD (122 atoms): 165 s on 16 vCPUs (Intel Xeon).", "a search for a fragment's poses among spectators with the learned potential PET-MAD (164 atoms): 1,540 s on 16 vCPUs (Intel Xeon).", "r²SCAN+rVV10 single point on a slab in our DFT code, with a search for lower electronic states, 2 runs (162 to 164 atoms): 321 to 373 s each on 16 vCPUs (AMD EPYC).", "optB88-vdW single point on a slab in our DFT code, with a search for lower electronic states, 2 runs (162 to 164 atoms): 137 to 160 s each on 16 vCPUs (AMD EPYC, Intel Xeon).", "RPBE single point on a slab in our DFT code, with a search for lower electronic states, 2 runs (162 to 164 atoms): 83 to 88 s each on 16 vCPUs (AMD EPYC).", "rev-vdW-DF2 force constants of an adsorbate by finite differences in our DFT code (164 atoms): 1,158 s on 16 vCPUs (Intel Xeon)."]}